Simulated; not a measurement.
{"fragment": "CH3C(C)CC(CH3)CO", "formula": "C7H6O", "face": "Ru(10-11)", "about": "Part of a network of reactions for the thermal atomic layer deposition of Ru on itself. The slab was cut from the crystal at rev-vdW-DF2's lattice (a = 2.711, c = 4.276 Å), and is 6.5 Å thick, with its lowest 50% of atoms held. In rev-vdW-DF2 its surface energy is 10% above that of the lowest face that was tried, (0001). In rev-vdW-DF2's tests of this slab with Cl, CO and an adatom, a finer k-mesh than the energies' moved an energy of adsorption by up to 0.02 eV (1.0%), a wider cell (where the site was the same) by 0.008 eV (0.4%), and more held layers by 0.09 eV (4.8%), where the percentages are of those energies' mean size.", "method": "Plane-wave PAW DFT. rev-vdW-DF2 made the structures and vibrations, from starts that learned potentials proposed, and r²SCAN+rVV10, optB88-vdW and RPBE are single points on those structures. optB88-vdW is close kin to rev-vdW-DF2, so their agreement shows little, and RPBE has no dispersion, so it binds large fragments too weakly. A star marks what is adsorbed. Each fragment is alone in its cell on a clean face, where a film that grows is crowded and rough. Energies are electronic, with no zero-point energy unless they say so. The slab is Ru56, with its lowest 28 atoms held, in a cell of 0.93 nm² by 25 Å, with a dipole correction. Its k-mesh is 2×2 shifted for structures and 3×3 for energies, which are extrapolated from a Gaussian smearing of 0.2 eV. Each energy had a search for lower electronic states. rev-vdW-DF2's also tested for a magnet, and the other methods have spin only where it found one. Free molecules and solids were relaxed in rev-vdW-DF2 too, in cells and meshes of their own, and each method has one cutoff for them and the slab. Atoms count as bonded within 1.22 times the sum of their covalent radii plus 0.1 Å, and hollows of different stacking aren't told apart. Wavenumbers are with the slab held still, so by the reduced mass the stretch of a bond to one of its atoms is too low, by up to about half where that atom is much the lighter.", "search": "The learned potential PET-MAD relaxed 112 starts, which were made by docking it at random sites. It then tried 96 changes to the lowest. Another learned potential relaxed 144 more starts. DFT relaxed 5 of the proposed structures.", "known_errors": ["Against 9 binding energies of H, O and small molecules on Ru, Rh and Ir, derived from measurements, the mean absolute error was 0.33 eV (29% of the mean size) in rev-vdW-DF2, 0.49 (43%) in r²SCAN+rVV10, 0.33 (29%) in optB88-vdW and 0.29 (25%) in RPBE. In rev-vdW-DF2, all of them were too strong. RPBE's error is mostly that of NH₃ and two alkanes, which it binds too weakly or not at all. In rev-vdW-DF2, 7 differences between them of over 0.2 eV (0.61 on average) were 25% off, and 100% had the right sign. So rev-vdW-DF2 missed our pass mark (0.2 eV and 25%, with differences under 50% off and 85% right in sign). Trends between faces are barely tested. No measured case had a halogen, a precursor or a large ligand, or was on Mo or a compound.", "A random 75 early fragments were searched again, about three times as hard and from another seed. In rev-vdW-DF2 that found a state over 0.1 eV lower (3% of a mean formation energy) in 6 of them, by at most 0.8 eV. The larger ones among them had had about 50 to 65 starts on PET-MAD, where later ones have 112."], "first_starts_that_became_something_else_on_PET-MAD": {"cyclo[C(C(CH3)(CO))C(CH3)C]*": 3, "CH3CC(C)C(CH3)CO*": 2, "cyclo[C(CH3)C(O)CC(CH3)C]*": 2}, "formation_energy_eV": {"reaction": "7 CH4(g) + H2O(g) → CH3C(C)CC(CH3)CO* + 12 H2(g)", "rev-vdW-DF2": 4.93, "r²SCAN+rVV10": 5.58, "optB88-vdW": 5.12, "RPBE": 7.78, "range": "2.85 eV, 49% of their mean size (0.65 eV without RPBE)", "signs": "agree"}, "in_rev-vdW-DF2": {"bonded": "C to 4 Ru; C to 1 Ru (×2); C to 3 Ru; C to 2 Ru; O to 2 Ru", "bonds_to_the_slab_Å": {"C1–Ru(s)": [2.12, 2.14, 2.15, 2.16], "C2–Ru(s)": [2.24], "C7–Ru(s)": [2.03, 2.37, 2.49], "C8–Ru(s)": [2.28], "C13–Ru(s)": [2.07, 2.19], "O14–Ru(s)": [2.1, 2.13]}, "own_bonds_Å": {"C1–C2": 1.47, "C2–C3": 1.5, "C2–C7": 1.45, "C7–C8": 1.43, "C8–C9": 1.5, "C8–C13": 1.45, "C13–O14": 1.37}, "bader_charge_e": -1.48, "bader_charges_e": {"C1": -0.56, "C2": -0.04, "C3": 0.03, "C7": -0.28, "C8": -0.04, "C9": 0.03, "C13": 0.27, "O14": -1.01}, "work_function_eV": {"clean": 5.2, "with_it": 4.43}, "d_band_centre_of_the_bonded_atoms_when_clean_eV": -1.38, "largest_move_of_a_slab_atom_Å": 0.11, "wavenumbers_cm-1": "93 110 139 153 164 226 263 280 301 322 370 395 399 437 475 483 527 556 716 807 869 934 985 997 1000 1035 1167 1235 1281 1343 1348 1402 1416 1423 1427 1435 2921 2935 2991 2996 3026 3030", "poses_and_their_eV_above_it_on_the_structures_mesh": [["C to 4 Ru; C to 1 Ru (×2); C to 3 Ru; C to 2 Ru; O to 2 Ru", 0.0], ["C to 4 Ru; C to 1 Ru (×2); C to 3 Ru; C to 2 Ru; O to 2 Ru", 0.1], ["C to 4 Ru; C to 1 Ru (×2); C to 2 Ru (×2); O to 2 Ru", 0.14], ["C to 4 Ru; C to 1 Ru (×2); C to 2 Ru (×2); O to 2 Ru", 0.27]], "structure_Å": "C1 0.00 0.00 0.88; C2 -0.94 0.31 1.96; C3 -0.59 0.96 3.27; H4 -0.37 0.19 4.03; H5 -1.42 1.58 3.65; H6 0.30 1.59 3.14; C7 -2.15 -0.39 1.59; C8 -3.51 -0.46 2.01; C9 -4.08 0.39 3.11; H10 -3.75 1.44 3.00; H11 -5.18 0.37 3.10; H12 -3.73 0.02 4.09; C13 -4.31 -1.43 1.28; O14 -5.66 -1.42 1.51; Ru(s) 1.29 1.29 -0.24; Ru(s) 1.21 -1.36 -0.26; Ru(s) -1.35 1.40 0.05; Ru(s) -1.38 -1.44 0.03; Ru(s) -3.63 0.02 -0.22; Ru(s) -3.67 -2.73 -0.19; Ru(s) -6.33 -2.81 0.07; Ru(s) -6.27 0.03 0.07"}, "run_times": ["a search for a fragment's poses with the learned potential PET-MAD (70 atoms): 896 s on 16 vCPUs (Intel Xeon).", "relaxations with a learned potential, and not DFT (70 atoms): 25 s on one shared H100.", "rev-vdW-DF2 relaxation of a slab, 6 runs (56 to 70 atoms): 27 to 230 s each on 16 vCPUs (AMD EPYC, Intel Xeon).", "rev-vdW-DF2 single point on a slab, with a search for lower electronic states, 3 runs (56 to 70 atoms): 19 to 832 s each on 16 vCPUs (AMD EPYC, Intel Xeon).", "r²SCAN+rVV10 single point on a slab, with a search for lower electronic states, 2 runs (56 to 70 atoms): 107 to 472 s each on 16 vCPUs (AMD EPYC, Intel Xeon).", "optB88-vdW single point on a slab, with a search for lower electronic states, 2 runs (56 to 70 atoms): 68 to 339 s each on 16 vCPUs (Intel Xeon).", "RPBE single point on a slab, with a search for lower electronic states, 2 runs (56 to 70 atoms): 29 to 40 s each on 16 vCPUs (AMD EPYC).", "rev-vdW-DF2 force constants of an adsorbate by finite differences in the DFT code, 3 runs (70 atoms): 457 to 1,372 s each on 16 vCPUs (AMD EPYC, Intel Xeon)."]}